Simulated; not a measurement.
{"material": "amorphous In₆₄Zn₃₆ oxide", "nominal_atomic_percent": {"In": 27.59, "O": 56.9, "Zn": 15.52}, "how_its_cells_were_made": "The learned potential PET-MAD-S 1.6 cooled 6 melts of about 101 atoms (starting temperature 3200 to 3600 K) at 70 to 80 K/ps, with its pressure corrected to DFT's, to 45% of their starting temperature, and then to 300 K in a few ps. VASP, in r²SCAN+rVV10 without spin, then relaxed each glass's atoms and volume at 0 K. Springs kept the hot anions from pairing. So fast a quench leaves more disorder than a real glass has, and the composition may really crystallise or unmix.", "cell": "Number 5 of 6. One cell's values scatter about the glass's.", "atoms_in_the_cell": {"In": 28, "O": 58, "Zn": 16}, "structure": {"method": "A learned potential's quench, last relaxed in r²SCAN+rVV10 by our DFT code.", "cubic_cell_side_angstrom": 10.95, "positions_angstrom": {"In": [[4.57, 0.75, 4.08], [2.12, 5.78, 2.28], [9.83, 10.17, 4.96], [6.76, 3.89, 4.74], [2.95, 3.13, 5.33], [4.49, 1.07, 8.57], [0.17, 8.31, 7.73], [4.56, 6.62, 10.78], [10.09, 0.88, 8.08], [3.34, 3.37, 0.06], [1.19, 7.87, 4.61], [1.88, 10.79, 6.24], [6.58, 6.5, 7.47], [1.56, 2.78, 8.4], [9.58, 9.44, 10.7], [7.17, 3.25, 8.38], [2.17, 8.54, 10.18], [0.91, 5.5, 10.18], [6.29, 3.66, 0.54], [3.97, 0.47, 0.84], [6.5, 8.78, 5.43], [8.53, 6.57, 10.18], [6.61, 9.46, 1.72], [4.3, 4.44, 7.97], [8.95, 4.72, 1.76], [8.49, 1.62, 2.69], [9.33, 6.42, 4.88], [1.07, 0.44, 0.01]], "O": [[0.04, 6.75, 6.18], [6.42, 1.35, 7.89], [0.34, 4.52, 8.1], [2.85, 1.46, 10.08], [8.12, 5.27, 8.48], [5.53, 5.39, 3.8], [8.71, 10.83, 9.3], [0.08, 1.9, 9.74], [3.44, 2.59, 7.35], [5.46, 0.03, 10.31], [9.32, 8.05, 8.81], [7.58, 1.91, 4.72], [10.09, 7.54, 0.47], [7.78, 7.18, 5.96], [10.08, 1.11, 4.06], [10.04, 2.9, 1.82], [7.35, 3.44, 2.44], [9.92, 4.92, 10.77], [6.13, 4.36, 6.78], [5.21, 3.15, 9.62], [4.93, 7.47, 6.21], [9.0, 2.53, 7.39], [8.94, 4.38, 5.36], [5.41, 10.56, 5.52], [5.34, 5.88, 9.03], [4.69, 2.35, 1.43], [4.73, 10.38, 2.51], [5.19, 7.79, 1.42], [0.76, 1.63, 6.88], [3.33, 10.52, 7.76], [1.06, 9.97, 4.34], [4.45, 4.9, 1.07], [8.5, 6.27, 2.96], [1.4, 7.02, 8.81], [7.86, 2.66, 10.38], [0.38, 6.35, 3.23], [2.4, 6.79, 0.43], [2.66, 1.15, 4.77], [3.01, 7.32, 3.55], [9.93, 8.35, 4.08], [6.46, 8.65, 7.95], [2.62, 9.78, 0.86], [6.92, 8.45, 3.44], [2.04, 8.56, 6.48], [0.59, 9.79, 9.6], [10.48, 10.66, 1.27], [7.53, 0.35, 1.41], [4.89, 2.78, 4.43], [7.48, 8.68, 10.88], [3.07, 5.12, 6.2], [1.88, 1.31, 1.79], [8.1, 10.17, 6.1], [10.69, 10.16, 6.89], [2.63, 4.42, 9.33], [4.09, 8.3, 9.47], [1.55, 4.22, 0.86], [7.24, 5.59, 0.61], [2.43, 3.96, 3.41]], "Zn": [[9.77, 2.96, 10.7], [1.49, 5.8, 7.12], [0.74, 0.15, 2.86], [1.03, 2.97, 2.29], [4.18, 6.33, 4.9], [7.31, 0.76, 10.4], [3.91, 8.66, 7.4], [9.56, 4.54, 7.33], [9.99, 7.59, 2.32], [5.88, 9.14, 9.69], [9.41, 2.42, 5.44], [6.52, 6.65, 2.61], [4.45, 3.89, 2.84], [6.88, 0.77, 6.15], [3.62, 8.67, 2.25], [8.19, 9.4, 7.92]]}}, "density": {"method": "The volume that VASP's r²SCAN+rVV10 gave after the learned potential's quench.", "known_error": "It was 4% from the measured density (root mean square) in 45 oxide glasses and dense films.", "g_per_cm3": 6.56}, "thermal_conductivity": {"method": "Calculated by the harmonic theory of Allen and Feldman, in r²SCAN+rVV10 without spin, by our plane-wave PAW DFT code. That relaxed the cell's atoms again at its volume, to 0.003 eV/Å, and found its force constants by perturbation theory, at 500 eV and Γ. They were interpolated to 4×4×4 wavevectors, with the long-ranged forces of the Born charges. A mode's diffusivity sums its couplings to the others by the heat flux, and we gave that sum's delta function a Gaussian's standard deviation of 0.96 meV, which is four spacings of the lower half of the modes. The modes have Bose–Einstein statistics, and the structure is frozen at every temperature. Anharmonicity, the long free paths of sound waves, any electrons' heat and a film's interfaces are left out.", "known_error": "It usually reads low, and it failed its check on films. For about 55 bulk oxide glasses at room temperature, it gave a median 0.8 of the measured value, and 0.65 to 1.1 for eight in ten. About a quarter of those were measured as diffusivities, which we multiplied by our own heat capacities. For 19 oxide and nitride films the median was 0.8 too, but that range was 0.5 to 1.6, and it predicted the changes between one laboratory's films no better than assuming none. In–Zn and In–Ga–Zn oxides read 0.45 to 0.75, and no oxide of Hf or Zr could be checked. Other temperatures are nearly unchecked, and the cold values can be much lower still, as Si₃N₄'s was at 100 K.", "cautions": ["Some of these results are doubtful; see the notes after them."], "at_300_k_w_per_m_k": 0.799, "along_x_y_and_z_at_300_k_w_per_m_k": [0.753, 0.842, 0.802], "by_temperature_w_per_m_k": {"100 K": 0.46, "150 K": 0.6, "200 K": 0.694, "250 K": 0.757, "300 K": 0.799, "400 K": 0.848, "500 K": 0.874, "600 K": 0.89}, "notes_on_the_results": {"cautions": ["In this cell, the Bragg reflections are near or over our limit for a glass, so there may be some crystalline order."]}}, "dielectric_response": {"method": "Perturbation theory in r²SCAN+rVV10 by our DFT code, on a shifted 2×2×2 mesh, with the ions' part from the harmonic modes at Γ. One soft mode can dominate that part in a cell.", "known_error": "These weren't themselves checked against measurements. In 356 oxide cells both constants were a median 2% above those of a method in VASP, whose static constant erred by about 25% against measured oxides. That one was 1.6 to 1.8 times too high for five of nine films with much La or Zr, and only 0.4 to 0.6 of the four highest measured constants, those of Nb₂O₅, SrTa₂O₆, LaLuO₃ and a bismuth borate.", "electronic_dielectric_constant": 4.57, "static_dielectric_constant": 13.4, "mean_born_charges_e": {"In": 3.22, "O": -2.15, "Zn": 2.16}}, "run_times": ["r²SCAN+rVV10 relaxation, perturbation theory with a field and Allen–Feldman sums in our DFT code (102 atoms): 681 s on 16 vCPUs (AMD EPYC)."]}